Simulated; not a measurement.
{"formula": "Ta2Ru3Sn", "space_group": "Pmmm", "property": "Bader charges", "method": {"name": "r²SCAN, with Bader's analysis of the density", "program": "our DFT code", "known_error": "In our tests on over 100 crystals, our DFT code's and VASP's mean charges of an element differed by 0.01 e in the median, and by about 0.3 e at most, in perchlorates, where our DFT code's match a calculation with all the electrons."}, "notes": ["Sites are numbered by element in the order of the structure's list, and are given only where an element's atoms differ by 0.05 e or more.", "A Bader charge is not an oxidation state: in a salt it's usually smaller, and in an alloy it also counts how the atoms share the space.", "Our own script averages the atoms' charges, and gives any maximum of the density on a bond between two like atoms of a non-metal or metalloid to those atoms.", "Electrons between the atoms, as in an electride, count as an atom's unless the density has a maximum there.", "The values leave out spin–orbit coupling."], "values": {"mean_charges_e": {"Ta": 1.28, "Ru": -1.01, "Sn": 0.46}, "charges_of_unlike_sites_e": {"Ru1": -1.13, "Ru2": -0.95}, "mean_basin_volumes_Å3": {"Ta": 13.3, "Ru": 17.8, "Sn": 15.9}}, "structure": {"cell": {"a": 3.05, "b": 3.422, "c": 9.184}, "sites": [["Ta", "2q", 0, 0, 0.1671], ["Ru", "1f", 0.5, 0.5, 0], ["Ru", "2t", 0.5, 0.5, 0.3272], ["Sn", "1c", 0, 0, 0.5]], "relaxed_in": "r²SCAN", "starting_structure": "a calculated one from the Alexandria database"}, "ground_state": {"method": "r²SCAN", "program": "our DFT code", "energy_above_hull_meV_per_atom": 95, "magnetic_order": "none"}, "notes_on_the_results": {"notes": ["The remaining notes are on the crystal's structure and ground state.", "The crystal's relaxation began in space group P4/mmm with 6 atoms in the primitive cell, and didn't keep that symmetry."]}, "run_times": {"this_property": ["Our DFT code, r²SCAN single point with Bader charges (6 atoms, 968 k-points): 36 s on 4 vCPUs (Intel Xeon)."]}}